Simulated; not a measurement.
{"formula": "MnFeTi(PO4)3", "space_group": "R3c", "property": "Bader charges", "method": {"name": "r²SCAN+U (U = 1.7 eV on Mn, 2.5 eV on Fe and 1.4 eV on Ti), with Bader's analysis of the density", "program": "our DFT code", "known_error": "In our tests on over 100 crystals, our DFT code's and VASP's mean charges of an element differed by 0.01 e in the median, and by about 0.3 e at most, in perchlorates, where our DFT code's match a calculation with all the electrons."}, "notes": ["Sites are numbered by element in the order of the structure's list, and are given only where an element's atoms differ by 0.05 e or more.", "A Bader charge is not an oxidation state: in a salt it's usually smaller, and in an alloy it also counts how the atoms share the space.", "Our own script averages the atoms' charges, and gives any maximum of the density on a bond between two like atoms of a non-metal or metalloid to those atoms.", "The remaining notes are on the crystal's structure and ground state.", "In our tests on oxides, the gap in r²SCAN with a U missed measured ones by 0.5 eV on average, and was about as often too wide as too narrow.", "r²SCAN+U can choose the wrong magnetic order, or give one to a crystal that really has none."], "structure": {"cell": {"a": 8.572, "c": 20.961}, "sites": [["Mn", "6a", 0, 0, -0.0001], ["Fe", "6a", 0, 0, 0.1431], ["Ti", "6a", 0, 0, 0.3526], ["P", "18b", -0.0013, 0.2929, 0.2468], ["O", "18b", 0.0213, 0.1834, 0.9196], ["O", "18b", 0.1413, 0.4674, 0.8539], ["O", "18b", 0.1454, 0.4766, 0.9737], ["O", "18b", 0.1658, 0.4809, 0.2429]], "relaxed_in": "r²SCAN+U (U = 1.7 eV on Mn, 2.5 eV on Fe and 1.4 eV on Ti)", "starting_structure": "a calculated one from the Materials Project"}, "values": {"mean_charges_e": {"Mn": 1.64, "Fe": 2.07, "Ti": 2.49, "P": 3.91, "O": -1.49}, "charges_of_unlike_sites_e": {"O1": -1.51, "O2": -1.51, "O3": -1.43, "O4": -1.53}, "mean_basin_volumes_Å3": {"Mn": 11.6, "Fe": 7.3, "Ti": 6.9, "P": 2.8, "O": 15.4}}, "ground_state": {"method": "r²SCAN+U", "program": "our DFT code", "energy_above_hull_meV_per_atom": 0, "magnetic_order": "antiferromagnetic"}, "run_times": {"this_property": ["Our DFT code, r²SCAN+U single point with Bader charges (36 atoms, 108 k-points, spin-polarised): 80 s on 16 vCPUs (AMD EPYC)."]}}